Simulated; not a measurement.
{"formula": "ZrFe6P4", "space_group": "P-6m2", "property": "phonon-limited electrical resistivity", "method": {"name": "An attempt at harmonic phonons and their coupling to the electrons by linear response in r²SCAN, without spin–orbit coupling, and then at the Boltzmann equation, whose result our own script scales to the converged plasma energy", "program": "dft", "known_error": "In our tests it gave 0.35 to 1.6 times the measured resistivities of 37 compounds, and typically 0.85 times."}, "notes": ["The remaining notes are on the crystal's structure and ground state.", "r²SCAN puts the magnetic metals Cr, Fe and Co too low in energy beside many of their compounds, so one that has been made can seem unstable, most of all where that element is among its competing phases.", "r²SCAN can give a metal moments that are too large, or that the real one lacks, and can choose the wrong order."], "caution": "Some of these results are doubtful; see the notes after them.", "values": {"resistivity_300K_microohm_cm": null}, "structure": {"cell": {"a": 6.533, "c": 3.547}, "sites": [["Zr", "1a", 0, 0, 0], ["Fe", "3j", 0.5407, 0.4593, 0], ["Fe", "3k", 0.2025, 0.7975, 0.5], ["P", "1c", "1/3", "2/3", 0], ["P", "3k", 0.8171, 0.1829, 0.5]], "relaxed_in": "r²SCAN", "starting_structure": "a guess, made by putting other elements into another crystal's structure, and relaxing or resizing it with learned potentials"}, "ground_state": {"method": "r²SCAN", "program": "dft", "energy_above_hull_meV_per_atom": 45, "magnetic_order": "antiferromagnetic"}, "notes_on_the_results": {"notes": ["No value is given. The ground state has moments, which a run in PBEsol didn't keep, and this calculation is of the crystal without them.", "The run's numbers follow all the same. They may be far off.", "The DFT code relaxed the crystal again in r²SCAN, where its volume is 5.7% smaller. Linear response gave its harmonic phonons and their coupling to the electrons, on a mesh that stands for a supercell 13 Å wide. The electrons' smearing of 0.4 eV, with which the phonons were calculated, can hide a weak charge-density wave. For the sums over the Fermi surface, the phonons and their coupling were interpolated onto a much denser mesh.", "By the Boltzmann equation, phonons give a perfect crystal 42.9 μΩ cm at 300 K, as the inverse of its mean conductivity. It is 84.3 in the plane of a and b, and 21.6 along c.", "Carriers, in r²SCAN: a plasma energy of 2.23 eV, 0.37 states per eV per atom at the Fermi level, and a root mean square speed of 0.24 × 10⁶ m/s. The plasma energy is a root mean square over directions. It is 1.63 in the plane of a and b, and 3.10 along c.", "Scattering: λ = 0.20, and λ_tr = 0.20 with each collision counted by how much it turns the current. Half of λ_tr comes from phonons under 29.9 meV. The lifetime, by Drude's formula, is 22.9 fs.", "In μΩ cm, the resistivity is 1207 λ_tr over the square of the plasma energy in eV, times 0.88 for how fully 300 K excites the phonons, and times 1.00 for the rest: the current favours the states that scatter least, and the bands change within kT of the Fermi level. With only the temperature and the phonons' excitation changed, as in Ziman's formula, it rises by 0.415% per K at 300 K, and falls to 3.52 μΩ cm at 77 K, where that formula errs high. Half of the resistivity at 77 K comes from phonons under 20.8 meV.", "The mean free path, weighted by the current, is 6.32 nm. A square wire 8 nm wide along c, the best of three directions at right angles, would have 35.1 μΩ cm, if its walls scatter every electron diffusely. Wires in other directions may differ: in our two tests on cubic metals, they gave up to 7% more in NiAl, and about twice as much in ReO₃.", "By Drude's formula, the resistivity is scaled from the plasma energy on the Fermi surface's mesh to the converged one. The mean free path isn't scaled, and its change with the mesh isn't given. With an eighth of the points on the mesh for the Fermi surface, the resistivity comes out 2% lower, and changes by up to 2% along single directions, and the wire's differs by 2%. The full mesh's density of states is within 3% of the converged one. The phonons' own mesh wasn't refined.", "The remaining notes are on the crystal's structure and ground state.", "In its magnetic order, a distortion shifts atoms by up to 0.03 Å, which is averaged out in the structure that is given."]}, "run_times": {"this_property": ["r²SCAN single point, 2 runs (11 atoms): 11 s (112 k-points) and 33 s (896 k-points) on 4 vCPUs (Intel Xeon).", "r²SCAN relaxation (11 atoms, 396 k-points, 7 steps): 17 s on 16 vCPUs (Intel Xeon).", "r²SCAN DFPT electron–phonon coupling with its ground state, Boltzmann resistivity and Eliashberg equations (11 atoms, 432 k-points, 16-point q-mesh, 5,488-point fine k- and q-mesh): 16 min on 60 vCPUs (Intel Xeon).", "Together these used 16 vCPU-hours."]}}